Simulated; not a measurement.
{"formula": "Ag2GeTeS2", "space_group": "Imm2", "property": "quasiparticle band gap", "method": {"name": "G₀W₀ from r²SCAN with the DFT code's correction for the incomplete basis, without phonons or spin–orbit coupling, but for the values that name the coupling", "program": "The DFT code, with the basis correction from", "known_error": "In our tests on 29 compounds of Ag, G₀W₀ from r²SCAN with the basis correction and the self-energy's diagonal alone missed 16 measured band gaps by 0.2 eV on average (by 7% in the median) and by 0.4 at worst, and was too wide in 4 and too narrow in 12. It lay from 0.27 eV below to 0.70 eV above the 13 measured optical gaps, which excitons can lower, and differed from them by 9% in the median. Spin–orbit coupling was included in those tests."}, "notes": ["For the gap with spin–orbit coupling, each band edge is moved as the coupling moves it in r²SCAN.", "Coordinates of k are in the reciprocal axes of the conventional cell."], "values": {"band_gap_eV": 1.15, "gap_type": "direct", "valence_top_at": "Γ", "conduction_bottom_at": "Γ", "least_direct_gap_eV": 1.15, "numerical_error_eV": 0.25, "quasiparticle_weight_at_valence_top": 0.74, "quasiparticle_weight_at_conduction_bottom": 0.77, "gap_between_the_same_states_in_r²SCAN_eV": 0.43, "gap_between_the_same_states_with_bare_exchange_eV": 6.3, "band_gap_with_spin_orbit_eV": 1.17, "valence_top_with_spin_orbit_at": "near k = (0.01, 0.01, 0)", "conduction_bottom_with_spin_orbit_at": "near k = (0.01, 0.01, 0)", "least_direct_gap_with_spin_orbit_eV": 1.17}, "structure": {"cell": {"a": 4.113, "b": 11.938, "c": 6.065}, "sites": [["Ag", "4d", 0, 0.3204, 0], ["Ge", "2a", 0, 0, 0.0779], ["Te", "2b", 0, 0.5, 0.3006], ["S", "4d", 0, 0.1577, 0.2643]], "relaxed_in": "r²SCAN+rVV10", "starting_structure": "a calculated one, made by putting other elements into a structure from the Materials Project or the Crystallography Open Database and relaxing it with the learned potential PET-OMat"}, "ground_state": {"method": "r²SCAN+rVV10", "program": "dft", "energy_above_hull_meV_per_atom": 37, "band_gap_eV": 0.4, "band_gap_with_spin_orbit_eV": 0.39, "magnetic_order": "none"}, "notes_on_the_results": {"notes": ["G₀W₀ starts from r²SCAN without rVV10, whose gap on this structure is 0.43 eV.", "On 288 k-points, with the screening and the empty bands cut off at 100 eV, G₀W₀'s gap is an unconverged 0.85 eV between the final edge states. Extrapolating the mesh, from 72 and 288 points, changes that by +0.03 eV. The DFT code's own correction for the incomplete basis, taken from two further runs on 72 k-points, one without it and one with it and with the program's own choice of bands and screening cutoff, changes it by +0.28 eV. The numerical error is about ±0.25 eV, mostly from the basis. The basis's share of that error isn't measured for this crystal, but is taken as 40% of the correction, and at least 0.25 eV.", "The compact d levels of Ag converge very slowly with the basis in GW, so where they form a band edge, the gap rests on the DFT code's correction for that basis, and may be off by a few tenths of an eV.", "Spin–orbit coupling changes r²SCAN's gap by under 0.02 eV.", "With the coupling, r²SCAN's least direct gap is 0.41 eV. Its bands are taken not to be inverted, since the states on the gap's two sides don't exchange their weights on the elements.", "As is usual, this G₀W₀ takes only the self-energy's diagonal, and linearises the quasiparticle equation. The weights Z are from the runs without the basis correction.", "The DFT code gives the quasiparticle levels and their correction for the basis, and our own scripts extrapolate them in k-points and interpolate them onto a denser mesh of k-points."]}, "run_times": {"this_property": ["G₀W₀@r²SCAN quasiparticle energies with their ground state (6 atoms, 45 k-points, 378 bands, 100 eV screening cutoff): 35 s on 4 vCPUs (AMD EPYC).", "G₀W₀@r²SCAN quasiparticle energies with their ground state (6 atoms, 72 k-points, 378 bands, 100 eV screening cutoff): 19 s on 16 vCPUs (AMD EPYC).", "G₀W₀@r²SCAN quasiparticle energies with their ground state (6 atoms, 288 k-points, 378 bands, 100 eV screening cutoff): 61 s on 60 vCPUs (Intel Xeon).", "r²SCAN+rVV10 single point with band energies, 3 runs (6 atoms, 144 k-points): from 9 s (bands at 1 k-point) to 12 s (bands at 37 k-points) on 4 vCPUs (AMD EPYC), summing to 32 s.", "G₀W₀@r²SCAN quasiparticle energies without the basis correction, with their ground state (6 atoms, 72 k-points, 378 bands, 100 eV screening cutoff): 2.3 min on 4 vCPUs (Intel Xeon).", "G₀W₀@r²SCAN quasiparticle energies with the basis correction, with their ground state (6 atoms, 72 k-points, 238 bands, 100 eV screening cutoff): 2.2 min on 4 vCPUs (Intel Xeon).", "r²SCAN single point, 2 runs (6 atoms): 9 s (64 k-points) and 15 s (240 k-points) on 4 vCPUs (AMD EPYC).", "r²SCAN single point with band energies, 2 runs (6 atoms, 144 k-points): 9 s (bands at 4 k-points) and 29 s (bands at 162 k-points) on 4 vCPUs (AMD EPYC).", "r²SCAN+SOC single point with band energies (6 atoms, 120 k-points, with a search for the band edges over many further k-points): 14 s on 16 vCPUs (AMD EPYC).", "r²SCAN+SOC single point with band energies (6 atoms, 120 k-points, bands at 8 k-points): 19 s on 4 vCPUs (AMD EPYC).", "r²SCAN single point with band energies, 2 runs (6 atoms): 8 s (120 k-points, bands at 8 k-points) and 10 s (144 k-points, bands at 1 k-point) on 4 vCPUs (AMD EPYC).", "Together these used 99 vCPU-minutes."]}}